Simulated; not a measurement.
{"formula": "Pd9InAl2", "space_group": "P4/mmm", "property": "plasma frequency and Fermi velocity", "method": {"name": "r²SCAN", "program": "The DFT code and BoltzTraP2 26.3.1", "known_error": "In our tests on 28 metals, its plasma frequencies missed the measured ones by 13% in the median and were mostly too high, most of all in the magnets Fe and FeSn, at 1.7 and 2.6 times the measured."}, "notes": ["BoltzTraP2 interpolated the bands from 4908 irreducible k-points. The sums over the Fermi surface are at 300 K, without spin–orbit coupling. The plasma frequency is Drude's, unscreened. All electrons are taken to have one mean free path λ, which isn't calculated. Correlations that make electrons heavier are left out."], "structure": {"cell": {"a": 3.923, "c": 11.699}, "sites": [["Pd", "1a", 0, 0, 0], ["Pd", "2e", 0, 0.5, 0.5], ["Pd", "2g", 0, 0, 0.3387], ["Pd", "4i", 0, 0.5, 0.1772], ["In", "1c", 0.5, 0.5, 0], ["Al", "2h", 0.5, 0.5, 0.3367]], "relaxed_in": "r²SCAN", "starting_structure": "a calculated one from the Alexandria database"}, "values": {"plasma_frequency_eV": 5.0, "rms_fermi_velocity_1e5_m_per_s": 4.47, "resistivity_times_mean_free_path_1e-16_ohm_m2": 10.6, "lowest_plasma_frequency_eV": 4.81, "highest_plasma_frequency_eV": 5.09, "resistivity_times_mean_free_path_along_best_axis_1e-16_ohm_m2": 10.2, "resistivity_times_mean_free_path_along_worst_axis_1e-16_ohm_m2": 11.4}, "ground_state": {"method": "r²SCAN", "program": "dft", "energy_above_hull_meV_per_atom": 45, "magnetic_order": "none"}, "notes_on_the_results": {"notes": ["The plasma frequency is 5.09 eV in the ab plane and 4.81 along c, with a root mean square of 5.00. On their own k-mesh, these sums have 0.72 states per eV and atom at the Fermi level.", "The resistivity times λ is 10.2 × 10⁻¹⁶ Ω m² in the ab plane and 11.4 along c, with a harmonic mean of 10.6."]}, "run_times": {"this_property": ["r²SCAN single point with band energies (12 atoms, 256 k-points, bands at 56 k-points): 25 s on 4 vCPUs (AMD EPYC).", "r²SCAN single point with band energies, 17 runs (12 atoms, 256 k-points): from 11 s (bands at 126 k-points) to 34 s (bands at 818 k-points) on 16 vCPUs, summing to 6.8 min.", "BoltzTraP2, band interpolation and Boltzmann transport, 5 runs (12 atoms, 9 bands): from 5 s (56 irreducible k-points) to 30 s (1,800 irreducible k-points) on 4 vCPUs (AMD EPYC), summing to 61 s.", "BoltzTraP2, band interpolation and Boltzmann transport (12 atoms, 9 bands, 4,908 irreducible k-points): 2.2 min on 32 vCPUs (AMD EPYC).", "Together these used 3.1 vCPU-hours."]}}